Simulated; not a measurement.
{"material": "A free film of polar orthorhombic (Pca2₁) HfO2 with (010) faces, 6 layers of cations thick, in a 2×1 cell, at its crystal's own lattice, bare, doped with 1 × (2 N for O and 1 O vacancy) in the cell", "series": ["A free film of HfO2, 6 layers of cations thick, with 4 in each, at its crystal's own lattice, doped with 1 × (2 N for O and 1 O vacancy) in the cell. What changes is the phase and its face.", "A free film of polar orthorhombic (Pca2₁) HfO2 with (010) faces, 6 layers of cations thick, in a 2×1 cell, at its crystal's own lattice, bare, doped with 1 × (a dopant's neutral group) in the cell. What changes is the dopant.", "A free film of a compound in the phase polar orthorhombic (Pca2₁) with (010) faces, 6 layers of cations thick, in a 2×1 cell, at its crystal's own lattice, bare, doped with 1 × (2 N for O and 1 O vacancy) in the cell. What changes is the compound."], "method": "Plane-wave PAW DFT in VASP 6.6.1, with static nuclei and a 600 eV cutoff, on a neutral periodic film of Hf24O45N2 with 14 Å of vacuum and a dipole correction. It was cut from the crystal's r²SCAN+rVV10 structure (indexed on a cell of 5.225, 5.015 and 5.038 Å at 90.0°, 90.0° and 90.0°), with a face of 10.076 × 5.225 Å at 90.0°. Energies are on a 1×2 k-mesh that is shifted off Γ. Levels are on a 1×2 one with Γ, which can miss a band's edge, and so are HSE06's energies, as differences from r²SCAN+rVV10's. One-shot HSE06 is HSE06's energy and levels on r²SCAN+rVV10's orbitals, without self-consistency. There is no vibrational energy, substrate or electrode. The cell has 24 cation sites, 4 in each layer, so the dopants aren't dilute. At each depth the learned potential PET-MAD, with an electrostatic term of ours, searched their sites and surroundings, from the undoped film's r²SCAN+rVV10 structure. The dopants stay in the named layers of cations, or for an anion beside them, and anything that only balances their charge may lie about a layer further. The middle is only 2 layers under a face's, so it isn't the bulk. It is both central layers, which dopants may share, so the sign of the vacuum's step there can depend on which the search took. r²SCAN+rVV10 relaxed the lowest few, with every atom free and steps from PET-MAD, and the other functionals' values are single points on the lowest that keeps the phase, or failing that the lowest. For the solution energy the undoped film takes up 2 NH3 and gives off 3 H2O, with molecules as free ones at 0 K. By our own mark, a doped film keeps its phase if the bonds of the half of its cations that lie furthest from the dopants are, as vectors, within 0.16 Å of the undoped film's on average.", "known_errors": ["r²SCAN+rVV10's segregation energies, against 4 estimated from annealed surfaces (Y in ZrO2 and Al2O3, Ca in MgO and Mg in Al2O3): 143% off on average (our mark is 50%), and 3 are too large in size; 4 of 4 have the right sign. This missed our marks. Their trends across dopants, and the solution energies, are unchecked.", "The crystals' ionisation energies in HSE06, one-shot or self-consistent, against 9 from photoemission on oxides and GaN: 7% off on average (our mark is 10%), and 3 are too large in size; the changes between them are 71% off (mark 50%), and 24 of 27 go the right way. This missed our marks.", "A search with twice the effort, from another seed, found a lower form, by over 0.05 eV a cell, in 3 of 35 of the dopants' depths that keep their phase. The largest gain was 1.05 eV a cell, or 70% of their mean solution energy.", "In PBEsol, Quantum ESPRESSO's energies for each area differ from VASP's by 1.1% on average, in 82 of our bare films.", "On average over the 348 of our bare HfO2 films that had both, one-shot HSE06 differs from self-consistent HSE06 by 0.3% in the energy for each area, +0.05 eV (+0.6%) in the ionisation energy and +0.13 eV (+2.5%) in the gap.", "Another code, our DFT code, with its own PAW files, puts the polar, antipolar and tetragonal crystals' r²SCAN+rVV10 energies over the monoclinic's within 2.1 meV per cation of VASP's, and within 3.5%.", "A dopant's own empty level may be further off. One-shot gaps are wider than self-consistent ones by 10% in TiO2, 32% in CeO2, and within 5% of them in our other compounds that had both.", "A doped film often has several nearly tied forms, and which is lowest can change the vacuum's step by 1 eV, or as much as its whole size."], "doubts": ["Some of these results are doubtful; see the notes after them."], "thickness_at_the_crystal's_density_nm": 1.5, "segregation_energy_eV_per_N": {"about": "The film's energy with the dopants there, over that with them in its middle.", "in the top layer": {"r²SCAN+rVV10": -0.156, "r²SCAN": -0.122, "PBEsol": -0.094, "LDA": -0.128, "one-shot HSE06": -0.113, "methods_agree_on_the_sign": "yes"}, "in the second layer": {"r²SCAN+rVV10": -0.139, "r²SCAN": -0.127, "PBEsol": -0.083, "LDA": -0.068, "one-shot HSE06": -0.106, "methods_agree_on_the_sign": "yes"}}, "about_the_edges": "Against the vacuum beside each face. The film's own edges are its last filled and first empty levels, wherever in the film they lie.", "the_undoped_film's_own_edges_eV": {"r²SCAN+rVV10": {"top": {"ionisation_energy": 8.13, "electron_affinity": 3.77}, "bottom": {"ionisation_energy": 8.1, "electron_affinity": 3.74}, "gap": 4.36}, "one-shot HSE06": {"top": {"ionisation_energy": 8.9, "electron_affinity": 3.35}, "bottom": {"ionisation_energy": 8.87, "electron_affinity": 3.31}, "gap": 5.56}}, "about_the_sites": "Coordinations are Hoppe's effective ones, with their weighted bond lengths, and charges are Bader's. A vacancy's place is the undoped film's O site that is left over when the others are paired with the doped film's anions. Those often move so that two or more sites share the vacancy, and another of them, a few Å away, could then as well have been given.", "with_the_dopants": {"in the top layer": {"search": "PET-MAD relaxed 996 starts, of which 1 left the phase, and r²SCAN+rVV10 relaxed 3. Of PET-MAD's starts, 2 came from the forms that like dopants or hosts take. The others ended +0.17 and +0.41 eV from this one.", "r²SCAN+rVV10_change_in_the_bonds_far_from_them_A": 0.03, "that_change_in_each_layer_from_the_top_A": [0.41, 0.5, 0.16, 0.04, 0.02, 0.01], "solution_energy_eV_per_N": {"r²SCAN+rVV10": 2.716, "r²SCAN": 2.678, "PBEsol": 2.403, "LDA": 2.622, "one-shot HSE06": 2.455, "methods_agree_on_the_sign": "yes"}, "change_from_the_undoped_film_in_the_top's_vacuum_over_the_bottom's_eV": {"r²SCAN+rVV10": -0.33, "r²SCAN": -0.33, "PBEsol": -0.31, "LDA": -0.31}, "the_film's_own_edges_eV": {"r²SCAN+rVV10": {"top": {"ionisation_energy": 7.68, "electron_affinity": 3.68}, "bottom": {"ionisation_energy": 7.98, "electron_affinity": 3.98}, "gap": 4.01}, "one-shot HSE06": {"top": {"ionisation_energy": 8.31, "electron_affinity": 3.27}, "bottom": {"ionisation_energy": 8.61, "electron_affinity": 3.57}, "gap": 5.04}}, "r²SCAN+rVV10_sites": [{"what": "O vacancy", "depth_under_the_top_layer_A": 1.16}, {"what": "N", "depth_under_the_top_layer_A": 0.99, "distances_to_those_before_A": [1.93], "as": "1 N on 4 cations at 2.15 Å, -1.75 e"}, {"what": "N", "depth_under_the_top_layer_A": 0.84, "distances_to_those_before_A": [4.88, 5.43], "as": "1 N on 4 cations at 2.14 Å, -1.73 e"}]}, "in the second layer": {"search": "PET-MAD relaxed 1065 starts, of which 53 left the phase, and r²SCAN+rVV10 relaxed 3. Of PET-MAD's starts, 2 came from the forms that like dopants or hosts take. The others ended +0.00 and +0.00 eV from this one.", "r²SCAN+rVV10_change_in_the_bonds_far_from_them_A": 0.1, "that_change_in_each_layer_from_the_top_A": [0.29, 0.56, 0.43, 0.2, 0.07, 0.03], "solution_energy_eV_per_N": {"r²SCAN+rVV10": 2.732, "r²SCAN": 2.673, "PBEsol": 2.415, "LDA": 2.682, "one-shot HSE06": 2.462, "methods_agree_on_the_sign": "yes"}, "change_from_the_undoped_film_in_the_top's_vacuum_over_the_bottom's_eV": {"r²SCAN+rVV10": -0.35, "r²SCAN": -0.35, "PBEsol": -0.31, "LDA": -0.3}, "the_film's_own_edges_eV": {"r²SCAN+rVV10": {"top": {"ionisation_energy": 7.82, "electron_affinity": 3.89}, "bottom": {"ionisation_energy": 8.14, "electron_affinity": 4.2}, "gap": 3.94}, "one-shot HSE06": {"top": {"ionisation_energy": 8.49, "electron_affinity": 3.44}, "bottom": {"ionisation_energy": 8.81, "electron_affinity": 3.76}, "gap": 5.05}}, "r²SCAN+rVV10_sites": [{"what": "N", "depth_under_the_top_layer_A": 3.49, "as": "1 N on 4 cations at 2.13 Å, -1.71 e"}, {"what": "O vacancy", "depth_under_the_top_layer_A": 3.29, "distances_to_those_before_A": [2.82]}, {"what": "N", "depth_under_the_top_layer_A": 3.48, "distances_to_those_before_A": [3.1, 4.48], "as": "1 N on 4 cations at 2.16 Å, -1.74 e"}]}, "in the middle": {"search": "PET-MAD relaxed 1237 starts, of which 172 left the phase, and r²SCAN+rVV10 relaxed 4. Of PET-MAD's starts, 2 came from the forms that like dopants or hosts take. The others ended -0.29 (out of the phase), +0.01 and +0.29 (out of the phase) eV from this one.", "r²SCAN+rVV10_change_in_the_bonds_far_from_them_A": 0.11, "that_change_in_each_layer_from_the_top_A": [0.34, 0.82, 0.44, 0.11, 0.04, 0.02], "solution_energy_eV_per_N": {"r²SCAN+rVV10": 2.872, "r²SCAN": 2.8, "PBEsol": 2.498, "LDA": 2.75, "one-shot HSE06": 2.568, "methods_agree_on_the_sign": "yes"}, "change_from_the_undoped_film_in_the_top's_vacuum_over_the_bottom's_eV": {"r²SCAN+rVV10": -0.02, "r²SCAN": -0.02, "PBEsol": -0.01, "LDA": 0.0}, "the_film's_own_edges_eV": {"r²SCAN+rVV10": {"top": {"ionisation_energy": 8.13, "electron_affinity": 4.19}, "bottom": {"ionisation_energy": 8.12, "electron_affinity": 4.18}, "gap": 3.94}, "one-shot HSE06": {"top": {"ionisation_energy": 8.86, "electron_affinity": 3.73}, "bottom": {"ionisation_energy": 8.86, "electron_affinity": 3.72}, "gap": 5.14}}, "r²SCAN+rVV10_sites": [{"what": "N", "depth_under_the_top_layer_A": 6.21, "as": "1 N on 4 cations at 2.12 Å, -1.64 e"}, {"what": "N", "depth_under_the_top_layer_A": 3.86, "distances_to_those_before_A": [3.5], "as": "1 N on 4 cations at 2.13 Å, -1.68 e"}, {"what": "O vacancy", "depth_under_the_top_layer_A": 3.34, "distances_to_those_before_A": [3.89, 4.95]}]}}, "r²SCAN+rVV10_structure_with_the_dopants_in_the_top_layer": {"cell_A": [[10.076, 0.0, 0.0], [0.0, 5.225, 0.0], [0.0, 0.0, 28.8]], "fractional_positions": {"O": "0.2219 0.2872 0.7575; 0.7343 0.8256 0.7561; 0.0142 0.7594 0.7545; 0.5019 0.3514 0.7386; 0.2422 0.8293 0.6870; 0.7368 0.2872 0.6857; 0.2815 0.3528 0.6683; 0.7614 0.7655 0.6665; 0.0030 0.7526 0.6637; 0.5448 0.3872 0.6139; 0.3058 0.0040 0.6068; 0.8054 0.1376 0.6015; 0.0544 0.3615 0.6004; 0.5403 0.8514 0.5838; 0.8001 0.6279 0.5778; 0.0559 0.8642 0.5752; 0.3094 0.5776 0.5700; 0.4942 0.2240 0.5132; 0.7403 0.2534 0.5113; 0.9907 0.2326 0.5096; 0.2407 0.2420 0.5086; 0.4950 0.7294 0.4989; 0.7388 0.7511 0.4981; 0.9895 0.7285 0.4941; 0.2411 0.7550 0.4928; 0.5538 0.3656 0.4321; 0.8042 0.1086 0.4294; 0.0350 0.3553 0.4273; 0.2815 0.1662 0.4233; 0.3149 0.6487 0.4075; 0.7917 0.6255 0.4039; 0.5472 0.8690 0.4025; 0.0524 0.8634 0.4017; 0.7389 0.2279 0.3424; 0.4916 0.2531 0.3422; 0.9936 0.6057 0.3315; 0.2382 0.2589 0.3315; 0.2311 0.7657 0.3291; 0.4857 0.7306 0.3178; 0.7402 0.7322 0.3177; 0.9712 0.1005 0.3066; 0.4509 0.1841 0.2567; 0.7290 0.2064 0.2502; 0.2335 0.6293 0.2445; 0.9500 0.6271 0.2425", "Hf": "0.3580 0.1310 0.7189; 0.1239 0.5298 0.7173; 0.6327 0.6049 0.7166; 0.8890 0.9495 0.7160; 0.8782 0.4626 0.6386; 0.6316 0.0534 0.6377; 0.1203 0.0450 0.6364; 0.3822 0.6517 0.6351; 0.6196 0.5238 0.5477; 0.8706 0.9561 0.5433; 0.1181 0.5265 0.5418; 0.3639 0.9543 0.5411; 0.3740 0.4583 0.4659; 0.8603 0.4534 0.4625; 0.1097 0.0262 0.4619; 0.6231 0.0216 0.4617; 0.1471 0.5051 0.3769; 0.6138 0.5330 0.3701; 0.3604 0.9759 0.3677; 0.8733 0.9286 0.3665; 0.6049 0.0458 0.2931; 0.3561 0.4642 0.2872; 0.8538 0.4100 0.2865; 0.0846 0.8082 0.2772", "N": "0.0027 0.2499 0.6880; 0.5041 0.8594 0.6829"}}, "notes_on_the_results": {"doubts": ["The film with the dopants in the middle is only metastable. Another, in which the bonds far from them change by 0.20 Å, lies 0.29 eV a cell lower in r²SCAN+rVV10. No barrier towards the lower film was calculated, so this one may only rest on a shoulder on the way there.", "PET-MAD hasn't shown that the film with the dopants in the middle returns to its phase with the host's own atoms put back, so its values may include a lasting rearrangement of the host.", "With the dopants in the middle, the bonds of a face's layer change by 0.34 Å, though the film passes our mark, so the values that count from it include that rearrangement.", "The undoped film may have such a lower form too, whether or not its own record has found one, so this doesn't show that the dopants cause it."]}, "run_times": ["a crystal's r²SCAN+rVV10 relaxation in VASP, with steps from PET-MAD, 6 runs (12 atoms): 264 to 519 s each on 8 vCPUs (AMD EPYC).", "a search of the faces with the learned potential PET-MAD, 4 runs (36 to 72 atoms): 121 to 389 s each on 16 vCPUs (AMD EPYC, Intel Xeon).", "a film's r²SCAN+rVV10 relaxation in VASP, with steps from PET-MAD, 20 runs (36 to 72 atoms): 500 to 2,238 s each on 16 vCPUs (AMD EPYC, Intel Xeon).", "a crystal's r²SCAN+rVV10 relaxation in VASP, with steps from PET-MAD, 3 runs (12 to 24 atoms): 415 to 482 s each on 16 vCPUs (AMD EPYC).", "a search of the dopants' sites with the learned potential PET-MAD, 12 runs (71 atoms): 270 to 1,568 s each on 32 vCPUs (AMD EPYC, Intel Xeon).", "a search of the dopants' sites with the learned potential PET-MAD, 4 runs (71 atoms): 22 to 151 s each on 8 vCPUs (AMD EPYC, Intel Xeon).", "a film's single points in VASP, in r²SCAN+rVV10, r²SCAN, PBEsol and the LDA, with Bader's charges by critic2, 4 runs (71 to 72 atoms): 1,231 to 1,568 s each on 16 vCPUs (AMD EPYC).", "a film's one-shot HSE06 single point in VASP, after one in r²SCAN+rVV10, 4 runs (71 to 72 atoms): 809 to 1,019 s each on 16 vCPUs (AMD EPYC, Intel Xeon).", "a crystal's single points in VASP, in r²SCAN+rVV10, r²SCAN, PBEsol and the LDA, with Bader's charges by critic2 (24 atoms): 393 s on 8 vCPUs (AMD EPYC).", "a crystal's one-shot HSE06 single point in VASP, after one in r²SCAN+rVV10 (24 atoms): 187 s on 8 vCPUs (AMD EPYC).", "a molecule's r²SCAN+rVV10 relaxation in VASP, and its single points in the other functionals, 2 runs (3 to 4 atoms): 344 to 457 s each on 16 vCPUs (AMD EPYC, Intel Xeon)."]}